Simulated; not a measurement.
{"formula": "Zr3TiBi2", "space_group": "Immm", "property": "surface energy and work function", "of": {"face": "(0 0 1)", "termination": "Zr, with Bi at 0.56 Å beneath it as cut"}, "method": {"name": "r²SCAN on a slab", "program": "dft", "known_error": "In our r²SCAN tests on four faces of Fe and Ni, work functions were 0.25 to 1.0 eV too low, and Fe's mean surface energy matched measurement; other magnets' are untested."}, "notes": ["The slab was started in the crystal's magnetic order, and no other was tried at the face.", "The surface stress is rough: in our test on one face of a metal, it went from 0.8 to 1.9 N/m with the mesh and the thickness.", "The moments are sizes, for each element's outermost atoms, however deep those lie. Each is within a sphere whose radius is about 0.4 of its atom's shortest bond, so a change in that bond at the face changes the value by that alone.", "The cut breaks 11.5 Zr–Bi (3.00 Å) bonds per nm², for the two new faces together.", "The slab is bare and stoichiometric. A learned potential (PET-OMat) chose its cut and starting positions, from which r²SCAN relaxed it. A reconstruction may have been missed, and no other thickness was tried.", "The values leave out spin–orbit coupling."], "caution": "The crystal's structure or ground state is in some doubt; see the notes after the results.", "structure": {"cell": {"a": 4.018, "b": 4.333, "c": 15.803}, "sites": [["Zr", "2a", 0, 0, 0], ["Zr", "4j", 0.5, 0, 0.1728], ["Ti", "2c", 0.5, 0.5, 0], ["Bi", "4j", 0.5, 0, 0.3627]], "relaxed_in": "r²SCAN", "starting_structure": "a calculated one from the Alexandria database", "slab": {"atoms": 24, "thickness_A": 15.8, "surface_cell": {"a": 4.33, "b": 8.04, "gamma": 90.0}}}, "values": {"surface_energy_J_per_m2": 0.93, "work_function_eV": 3.21, "tensile_surface_stress_averaged_over_directions_N_per_m": -2.0, "outer_atoms_move_out_from_slab_middle_A": {"Zr": -0.41}, "moment_within_spheres_of_topmost_atoms_μB": {"Ti": 1.04}, "their_moment_within_spheres_in_the_crystal_μB": {"Ti": 0.97}}, "ground_state": {"method": "r²SCAN", "program": "dft", "energy_above_hull_meV_per_atom": 0, "magnetic_order": "antiferromagnetic"}, "notes_on_the_results": {"notes": ["The remaining notes are on the crystal's structure and ground state.", "Only some starts reach its moments, and DFT often gives such a metal moments that the real one lacks, so this one's may not be real.", "In its magnetic order, a distortion strains the crystal by up to 0.2% and shifts atoms by up to 0.02 Å, which is averaged out in the structure that is given."]}, "run_times": {"this_property": ["The learned potential PET-OMat, first guess at the structure, which DFT may not use (12 atoms): 10 s on 4 vCPUs (AMD EPYC).", "The learned potential PET-OMat, screening and relaxations of candidate slabs, 3 runs (at most 96 atoms): from 89 s (1 face) to 3.5 min (12 faces) on 16 vCPUs (AMD EPYC), summing to 6.5 min.", "r²SCAN relaxation in a fixed cell, 8 runs (spin-polarised, cell with vacuum): from 42 s (24 atoms, 45 k-points, 5 steps) to 24 min (48 atoms, 25 k-points, 8 steps) on 16 vCPUs, summing to 1.9 h.", "r²SCAN single point, 12 runs (spin-polarised): from 65 s (12 atoms, 819 k-points) to 16 min (48 atoms, 49 k-points, cell with vacuum) on 16 vCPUs, summing to 84 min.", "Together these used 54 vCPU-hours.", "These runs were for 8 cuts of its faces together."]}}